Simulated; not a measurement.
{"formula": "NaBaYCl6", "space_group": "P-31c", "property": "relaxed structure and formation energy", "method": {"name": "r²SCAN+rVV10", "program": "dft"}, "notes": ["A learned potential took the relaxation's first steps, and DFT finished it. No distortion of lower symmetry was looked for, except any that an order of spins or orbitals brings, so the crystal may be unstable against one.", "The hull is built from a list of measured and predicted phases of these elements, in the same method. Most of those were relaxed by a learned potential and then loosely by DFT, which in a few left the potential's cell as it was.", "In our tests the cohesive energies of 22 transition metals missed by 0.4 eV per atom on average, and a compound carries its elements' errors in proportion.", "The formation energy is relative to bcc Na, bcc Ba, hcp Y (ferromagnetic in r²SCAN+rVV10, unlike the real metal; the moments lower that metal by about 40 meV per Y atom) and Cl₂ molecules.", "Our list of phases has no other structure of this formula, so none was compared.", "The gap of a halide in r²SCAN+rVV10 is typically 25 to 35% too narrow, by our tests."], "values": {"formation_energy_eV_per_atom": -2.653, "energy_above_hull_meV_per_atom": 49, "cohesive_energy_eV_per_atom": 4.38, "band_gap_eV": 5.76, "gap_is_direct": false, "least_direct_gap_eV": 5.8, "density_g_per_cm3": 2.8, "volume_Å3_per_atom": 30.43, "magnetic_order": "none", "dimensions_of_bonding": 3, "is_polar": false, "nearest_neighbours_Å": {"Y–Cl": 2.64, "Na–Cl": 2.75, "Ba–Cl": 3.07}, "neighbours": {"Na": "6 Cl at 2.75 Å [NaCl₆ octahedron, angles 81 to 94°]", "Ba": "6 Cl at 3.07 Å [BaCl₆ octahedron]", "Y": "6 Cl at 2.64 Å [YCl₆ octahedron, angles 85 to 94°]", "Cl": "1 Y at 2.64 Å, 1 Na at 2.75 Å and 1 Ba at 3.07 Å"}, "lowest_mixture_of_other_formulas": [{"formula": "BaYCl5", "space_group": "C2/c", "share_of_atoms": 0.778, "formation_energy_eV_per_atom": -2.86, "structure_is_from": "the Materials Project"}, {"formula": "NaCl", "space_group": "Fm-3m", "share_of_atoms": 0.222, "formation_energy_eV_per_atom": -2.147, "structure_is_from": "the Materials Project"}], "energy_above_that_mixture_meV_per_atom": 49}, "structure": {"cell": {"a": 6.975, "c": 13}, "sites": [["Na", "2c", "1/3", "2/3", 0.25], ["Ba", "2b", 0, 0, 0], ["Y", "2d", "2/3", "1/3", 0.25], ["Cl", "12i", 0.0125, 0.3687, 0.6336]], "relaxed_in": "r²SCAN+rVV10", "before_relaxation": {"source": "a calculated one from the Alexandria database", "space_group": "P-31c", "cell": {"a": 7.129, "c": 13.237}, "sites": [["Na", "2c", "1/3", "2/3", 0.25], ["Ba", "2b", 0, 0, 0], ["Y", "2d", "2/3", "1/3", 0.25], ["Cl", "12i", 0.0187, 0.3672, 0.6359]]}}, "notes_on_the_results": {"notes": ["Through its 6 Cl, Na shares edges with 3 Y, and corners with 6 Ba. Through its 6 Cl, Ba shares corners with 6 Na and 6 Y. Through its 6 Cl, Y shares edges with 3 Na, and corners with 6 Ba.", "No moments survive from a start with parallel spins.", "The band gap is indirect, from a point near k = (0.22, 0.11, 0) to M. At their nearest, the two edges' k-points lie 0.25 Å⁻¹ apart. The least direct gap lies at M. Here k is in the reciprocal axes of the conventional cell."], "on_the_method": {"known_error": "On compounds with a large volume per atom in our tests, it missed measured formation enthalpies by 0.06 eV per atom and volumes by 1.7% on average. Its competing phases and elements may have used any of our builds. Put on one zero, their energies agreed within 0.13 meV per atom in nine of ten, but about one magnetic run in fifty ended in another state."}}, "run_times": {"relaxation_and_ground_state": ["The learned potential PET-MAD, first guess at the structure, which DFT may not use (18 atoms): 18 s on 4 vCPUs (AMD EPYC).", "r²SCAN+rVV10 single point, 2 runs (18 atoms): 21 s (32 k-points, spin-polarised) and 23 s (75 k-points) on 4 vCPUs (Intel Xeon).", "r²SCAN+rVV10 relaxation (18 atoms, 32 k-points, 5 steps): 7 s on 16 vCPUs (Intel Xeon).", "r²SCAN+rVV10 single point with band energies, 2 runs (18 atoms, 32 k-points): 7 s (bands at 19 k-points) and 11 s (bands at 26 k-points) on 16 vCPUs (Intel Xeon).", "Together these used 11 vCPU-minutes."]}}